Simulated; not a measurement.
{"formula": "Y5Te7", "space_group": "C2/m", "property": "electric field gradients and quadrupole couplings", "method": {"name": "r²SCAN+rVV10", "program": "dft", "known_error": "In our tests on 74 crystals, 83 quadrupole couplings of various elements lay typically 10% from the measured ones, and within 25% four times in five, though small ones can be far off."}, "notes": ["The gradients are for atoms at rest. Vzz is the tensor's principal value of largest size. A site's number counts its element's sites in the structure's order.", "Spin–orbit coupling is left out, which can move the gradients at and beside Te. In our tests it moved some heavy elements' by next to nothing, and Bi's in Bi₂Se₃ by over half."], "caution": "Some of these results are doubtful; see the notes after them.", "structure": {"cell": {"a": 14.249, "b": 4.223, "c": 13.111, "beta": 104.31}, "sites": [["Y", "2a", 0, 0, 0], ["Y", "4i", 0.1146, 0, 0.4235], ["Y", "4i", 0.2992, 0, 0.1865], ["Te", "2d", 0, 0.5, 0.5], ["Te", "4i", 0.0378, 0, 0.7839], ["Te", "4i", 0.2573, 0, 0.6488], ["Te", "4i", 0.34, 0, 0.9509]], "relaxed_in": "r²SCAN+rVV10", "starting_structure": "a calculated one, made by putting other elements into a structure from the Materials Project or the Crystallography Open Database and relaxing it with the learned potential PET-OMat"}, "values": {"sites": {"Y1": {"Vzz_1e21_V_per_m2": -2.6, "asymmetry": 0.13}, "Y2": {"Vzz_1e21_V_per_m2": 0.77, "asymmetry": 0.53}, "Y3": {"Vzz_1e21_V_per_m2": 4.33, "asymmetry": 0.72}, "Te1": {"Vzz_1e21_V_per_m2": -5.41, "asymmetry": 0.3, "Vzz_axis": "at 83° to its shortest bond (to Y)"}, "Te2": {"Vzz_1e21_V_per_m2": 6.5, "asymmetry": 0.74, "Vzz_axis": "at 88° to its shortest bond (to Y)"}, "Te3": {"Vzz_1e21_V_per_m2": -7.84, "asymmetry": 0.47, "Vzz_axis": "at 62° to its shortest bond (to Y)"}, "Te4": {"Vzz_1e21_V_per_m2": -3.65, "asymmetry": 0.28, "Vzz_axis": "at 69° to its shortest bond (to Y)"}}}, "ground_state": {"method": "r²SCAN+rVV10", "program": "dft", "energy_above_hull_meV_per_atom": 34, "magnetic_order": "none"}, "notes_on_the_results": {"notes": ["By Löwdin's projections, Te1's p orbital along the axis of Vzz holds 1.61 electrons, and the two across it 1.52 each on average; Te2's p orbital along the axis of Vzz holds 1.54 electrons, and the two across it 1.57 each on average; Te3's p orbital along the axis of Vzz holds 1.60 electrons, and the two across it 1.55 each on average. These counts move charge from anions to cations, so they compare only between sites with like neighbours, and to about 0.03 electron. In our tests an imbalance of under 0.2 electron followed the gradient poorly.", "At Y1, Y2 and Y3, a coarser mesh of k-points may change the gradient by up to a quarter, or by 0.04 × 10²¹ V/m² where it is small."]}, "run_times": {"this_property": ["r²SCAN+rVV10 single point with electric field gradients, 2 runs (12 atoms): 23 s (240 k-points) and 31 s (540 k-points) on 16 vCPUs.", "r²SCAN+rVV10 single point (12 atoms, 240 k-points): 25 s on 16 vCPUs (AMD EPYC).", "Together these used 21 vCPU-minutes."]}}